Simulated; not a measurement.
{"formula": "SrSb2", "space_group": "P2_1/m", "property": "vacancy", "of": {"defect": "Sr vacancy", "charge": 0}, "method": {"name": "r²SCAN+rVV10 supercell, relaxed in a fixed cell", "program": "dft", "known_error": "In 25 pure metals the vacancy's energy was 0.3 eV from the measured one on average and up to 1.1 eV off; no alloy or metallic compound was checked, and of magnetic compounds only two oxides, whose O vacancies were 0.3 and 0.9 eV too high."}, "notes": ["It is in a supercell of 72 atoms that repeats every 14.1 Å.", "In the compound the chemical potential of Sr is at most its element's, and wherever it is lower, the vacancy costs less by as much.", "The values leave out spin–orbit coupling."], "caution": "The crystal's structure or ground state is in some doubt; see the notes after the results.", "values": {"formation_energy_with_its_atom_put_in_its_element_eV": 3.12, "the_same_with_no_atom_moved_eV": 3.43, "element_as": "fcc Sr (space group Fm-3m, ferromagnetic in r²SCAN+rVV10, unlike the real metal; the moments lower it by about 8 meV per atom)", "change_of_net_moment_muB": 0.0}, "structure": {"cell": {"a": 4.907, "b": 4.296, "c": 9.225, "beta": 100.89}, "sites": [["Sr", "2e", 0.1014, 0.25, 0.2143], ["Sb", "2e", 0.4372, 0.25, 0.8908], ["Sb", "2e", 0.6883, 0.25, 0.4808]], "relaxed_in": "r²SCAN+rVV10", "starting_structure": "a calculated one from the Materials Project"}, "ground_state": {"method": "r²SCAN+rVV10", "program": "dft", "energy_above_hull_meV_per_atom": 0, "magnetic_order": "none"}, "notes_on_the_results": {"notes": ["Relaxing moves the nearest atoms: 10 Sb by between 0.19 Å inwards and 0.02 Å outwards.", "The vacancy is set against the supercell relaxed without it, which lies 0.05 eV above the undistorted crystal. A learned potential (PET-OMat) gave DFT its first guess, and found no other low minimum by pushing the atoms around this vacancy.", "The remaining notes are on the crystal's structure and ground state.", "Learned potentials relaxed some other structures of this formula and put them higher, and DFT didn't calculate them, so one may still be lower.", "The ground state's bands, in r²SCAN+rVV10, touch or overlap only slightly, and that functional can close a real gap."]}, "run_times": {"this_property": ["The learned potential PET-OMat, relaxations of a supercell with a vacancy (71 atoms, 1 defect position): 40 s on 16 vCPUs (AMD EPYC).", "r²SCAN+rVV10 relaxation in a fixed cell, 2 runs (4 k-points, 4 steps): 4.9 min (72 atoms) and 16 min (71 atoms) on 16 vCPUs.", "r²SCAN+rVV10 single point, 5 runs: from 73 s (71 atoms, 4 k-points) to 9.5 min (71 atoms, 4 k-points, spin-polarised) on 16 vCPUs (AMD EPYC), summing to 24 min.", "r²SCAN+rVV10 single point, 2 runs (6 atoms): 10 s (48 k-points) and 22 s (288 k-points) on 4 vCPUs (Intel Xeon).", "Together these used 12 vCPU-hours.", "Its runs, timed or not, include those on the perfect crystal, but not any shared ones behind its element's energy."]}}